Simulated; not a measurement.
{"formula": "Pd5AgP", "space_group": "P4/mmm", "property": "thermal expansion", "method": {"name": "the quasi-harmonic approximation to first order (Grüneisen's relation), by finite displacements in r²SCAN", "program": "The DFT code for the forces and stresses, with our own scripts for the phonons and their sums", "known_error": "In our test of r²SCAN on 24 metals, mostly elements, the mean coefficient near 300 K was typically 10% from the measured one, and nine in ten were within 27%, while along an axis r²SCAN and PBEsol differed by up to 7 × 10⁻⁶/K in seven metals, and by 17 in a layered one."}, "notes": ["The phonons are frozen waves at 3 special wavevectors, in supercells of up to 14 atoms, with the crystal pulled and pushed by up to 0.8%.", "The modes and the stiffness are kept as at 0 K, so above 300 K a real crystal's coefficient usually rises further than these do.", "The full quasi-harmonic approximation, which lets the crystal soften as it swells, is no surer than the first order. Here the full approximation takes each frequency as a straight line in the strain. In our test on seven cubic crystals, a fifth to a third of its rise over the first-order value came from that simplification.", "In our test, a finer set of wavevectors typically moved the Grüneisen parameter of a group of modes by under 0.1, but by up to 0.4, and its mean frequency by up to 6%.", "The listed modes are at the volume of 0 K, and their Grüneisen parameters are for pressure from all sides. A single mode's is less sure than a group's, above all at a low frequency.", "In a metal the axes are much less sure than their mean.", "Left out are defects, melting and other changes of phase, and any anharmonicity beyond the modes' shift with strain.", "A mean coefficient is over the directions, and at one temperature unless a range is named. The bulk moduli are Reuss's bound. Those at 0 and 300 K are the static lattice's at those temperatures' volumes, so they have only the softening that comes from swelling. The modes are grouped by frequency, and their Grüneisen parameters are weighted by heat capacity. Those, the thermal pressures and any compliances are at the volume of 0 K with zero-point motion, and the mean coefficient is the thermal pressure over three times the modulus there."], "caution": "Some of these results are doubtful; see the notes after them.", "structure": {"cell": {"a": 3.931, "c": 6.917}, "sites": [["Pd", "1a", 0, 0, 0], ["Pd", "4i", 0, 0.5, 0.2992], ["Ag", "1c", 0.5, 0.5, 0], ["P", "1b", 0, 0, 0.5]], "relaxed_in": "r²SCAN", "starting_structure": "a calculated one from the Materials Project"}, "values": {"mean_linear_expansion_at_300_K_1e-6_per_K": 13.2, "expansion_by_axis_at_300_K_1e-6_per_K": {"a": 12.9, "b": 12.9, "c": 13.9}, "thermal_pressure_by_axis_at_300_K_MPa_per_K": {"a": 6.5, "b": 6.5, "c": 6.2}, "compliances_at_0_K_per_TPa": {"S11 + S12": 4.13, "S13": -2.2, "S33": 6.77}, "mean_linear_expansion_by_temperature_1e-6_per_K": {"100 K": 9.5, "200 K": 12.4, "300 K": 13.2, "400 K": 13.5, "500 K": 13.7, "700 K": 13.8, "1000 K": 14.0, "1300 K": null}, "mean_linear_expansion_from_300_to_1000_K_1e-6_per_K": 13.7, "fully_quasi_harmonic_expansion_at_300_K_1e-6_per_K": 14.7, "electrons_part_of_expansion_1e-6_per_K": 0.1, "mean_gruneisen_parameter_at_300_K": 2.46, "mean_frequency_by_third_of_the_modes_cm-1": {"lowest": 85, "middle": 143, "highest": 226}, "gruneisen_parameter_by_third_of_the_modes": {"lowest": 2.6, "middle": 2.3, "highest": 2.5}, "part_of_mean_expansion_by_third_of_the_modes_1e-6_per_K": {"lowest": 4.8, "middle": 4.2, "highest": 4.2}, "thermal_pressure_at_300_K_MPa_per_K": 6.4, "zero_point_swelling_percent_of_volume": 0.44, "volume_at_300_K_Å3_per_atom": 15.47, "density_at_300_K_g_per_cm3": 10.29, "static_bulk_modulus_GPa": 165, "bulk_modulus_at_0_K_GPa": 161, "bulk_modulus_at_300_K_GPa": 154, "heat_capacity_at_constant_pressure_at_300_K_J_per_K_mol_atoms": 24.7, "specific_heat_at_300_K_J_per_g_K": 0.258, "electrons_part_of_heat_capacity_J_per_K_mol_atoms": 0.3, "calculated_wavevectors": [{"at": "Z", "percent_of_zone": 25.0, "modes_as_cm-1_and_gruneisen_parameter": [[33, 3.3], [33, 3.3], [57, 2.9], [57, 2.9], [98, 3.0], [105, 3.0], [105, 3.0], [113, 2.3], [115, 2.5], [128, 2.9], [163, 2.2], [163, 2.2], [166, 1.8], [166, 1.8], [167, 1.9], [194, 2.62], [194, 2.62], [196, 2.49], [261, 2.8], [261, 2.8], [309, 2.17]]}, {"at": "R", "percent_of_zone": 50.0, "modes_as_cm-1_and_gruneisen_parameter": [[74, 2.3], [93, 2.1], [98, 1.9], [110, 1.8], [110, 2.7], [121, 2.0], [124, 2.4], [127, 2.2], [131, 2.1], [135, 2.4], [145, 1.9], [150, 2.9], [152, 2.6], [155, 2.7], [159, 3.0], [169, 2.8], [171, 2.39], [176, 2.19], [254, 2.91], [274, 2.7], [319, 2.03]]}, {"at": "A", "percent_of_zone": 25.0, "modes_as_cm-1_and_gruneisen_parameter": [[54, -0.1], [57, 8.4], [63, 0.5], [71, 3.1], [71, 3.1], [88, 3.9], [95, 2.2], [95, 2.2], [109, 2.4], [120, 2.9], [148, 1.9], [160, 1.6], [160, 1.6], [169, 2.4], [190, 2.57], [190, 2.69], [190, 2.69], [211, 2.55], [278, 2.86], [317, 2.04], [317, 2.04]]}]}, "ground_state": {"method": "r²SCAN", "program": "dft", "energy_above_hull_meV_per_atom": 6, "magnetic_order": "none"}, "notes_on_the_results": {"notes": ["The wavevectors were chosen by the learned potentials PET-OMAD and PET-MAD, which give 12.3 and 14.7 × 10⁻⁶/K for the mean coefficient at 300 K, on structures that the potentials relaxed and DFT didn't. In our tests such a set typically missed a denser one's mean coefficient by 1%, and one time in ten by 4%, and an axis by three times as much.", "By 1300 K its length along an axis has changed by over 1.7%, beyond which this first-order theory isn't trusted. At face value, and if the crystal stays solid, its mean coefficient is 14.0 × 10⁻⁶/K at 1300 K, which isn't counted as a result.", "Modes with a negative Grüneisen parameter cancel under 1% of what the rest adds to the mean coefficient.", "In DFT the crystal has no imaginary mode at the wavevectors that were calculated for these numbers, near the volume that zero-point motion gives it. The electrons are smeared by 0.25 eV, which can hide an instability that comes from states near the Fermi level. The crystal is stable throughout the zone in the learned potentials PET-OMAD, PET-MAD and PET-OMat, on structures that the potentials relaxed and DFT didn't.", "A separate calculation of its harmonic spectrum, by frozen waves, found no imaginary mode at its own wavevectors."]}, "run_times": {"this_property": ["The learned potential PET-OMAD, relaxation, and quasi-harmonic phonons in supercells (7-atom unit cell): 84 s on 4 vCPUs (AMD EPYC).", "The learned potential PET-MAD, relaxation, and quasi-harmonic phonons in supercells (7-atom unit cell): 2.3 min on 4 vCPUs (AMD EPYC).", "The learned potential PET-OMat, relaxation, and quasi-harmonic phonons in supercells (7-atom unit cell): 84 s on 4 vCPUs (AMD EPYC).", "r²SCAN single point, 12 runs (7 atoms, 810 k-points): 20 to 22 s each on 4 vCPUs (Intel Xeon), summing to 4.1 min.", "r²SCAN single point, 36 runs (14 atoms): from 11 s (144 k-points) to 38 s (140 k-points) on 16 vCPUs, summing to 15 min.", "Together these used 4.7 vCPU-hours."]}}